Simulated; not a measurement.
{"material": "amorphous SiO₂/largely crystalline HfO₂ with an oxide layer of 75% Dy and 25% Al", "family": "dipole layers between amorphous silica and largely crystalline hafnia", "design": {"dopant": "Dy", "codopant": "Al", "share": 25}, "added_cations_1e14_per_cm2": {"Al": 1.81, "Dy": 5.44}, "method": "Learned potentials made this structure. NEP89 quenched the two films, and PET-MAD relaxed them, and then, with every mass set to 25 u, melted the middle of the stack at 5000 K, held it at 3200 K for 4.5 ps, cooled it to 1400 K in 9 ps and then to 100 K, and relaxed it. r²SCAN in our DFT code at 500 eV (PAW, Γ point, dipole correction) then relaxed it for up to 12 steps, towards 0.12 eV/Å. Atoms tagged 0 stayed where the potentials put them, and those tagged 2 moved as one body. The undoped stacks' and crystalline oxides' values were calculated beforehand in our DFT code, with the same PAW files. A threshold shift is the vacuum step of a blank, which is the same stack with a layer of HfO₂, less this stack's. The learned potential is poor for open 4f shells, so it melted Y in place of Dy, and only the DFT relaxation tells the two apart. There Dy is trivalent, with its 4f electrons held in the core, so their levels are left out of the gap.", "check_against_measurements": "This method missed its check: for six elements, differences between mean shifts were 0.32 V off, where 0.25 was allowed and predicting no change gives 0.44. That supports a large change's direction, and not its size. The other quantities are unchecked. Measured with Al alone, in other stacks: +40 mV for each 10¹⁴/cm² (Suarez-Segovia et al., IEEE Electron Device Letters), and +0.12 V for 0.56 nm of its oxide (Zheng et al., IEEE Transactions on Electron Devices, 2022). Measured with Dy alone, in other stacks: about −0.25 V from a 1 nm cap, of which an unknown share reached the interface (Van Elshocht et al., Journal of Vacuum Science and Technology B 27, 209, 2009).", "limits": "There is no silicon channel, gate metal or fixed charge, and the layer was put at the interface by hand. The potentials have no explicit long-range electrostatics. PET-MAD's energies favour large dipoles more than r²SCAN's do, so it probably exaggerates differences between layers. The slab's free faces can set its gap. The melt's height is fixed by an assumed volume for each oxide, which the added thickness mostly repeats.", "note": "This is one small glass. Its step scatters from glass to glass by 0.6 to 1.2 V, depending on the layer, so only the mean of many is a prediction. A state's shares are as our DFT code divides it among the atoms, and another division would give other shares.", "caution": "Some of these results are doubtful; see the notes after them.", "zero_of_the_shifts": "The blank only adds HfO₂ to HfO₂, which should shift nothing, yet its vacuum step lies 0.26 ± 0.05 V from that of the stack with no layer, for an unknown cause. So the zero of these shifts is unsure by about that much, and those from the blank were mostly more negative than the measured ones.", "threshold_shift_of_all_cells_V": {"mean": -0.287, "standard_error": 0.082, "cells": 128, "mean_from_the_stack_with_no_layer": -0.023}, "r2SCAN": {"vacuum_step_hafnia_less_silica_eV": -0.699, "slab_gap_eV": 4.524, "highest_filled_state_shares": {"O": 0.95, "Si": 0.0, "Hf": 0.04, "Dy": 0.01, "Al": 0.0}, "lowest_empty_state_shares": {"O": 0.39, "Si": 0.0, "Hf": 0.61, "Dy": 0.0, "Al": 0.0}, "threshold_shift_V": -0.69, "largest_force_left_eV_per_angstrom": 0.062, "dopants": {"Al": {"effective_coordination_number": 3.97, "oxygen_bond_angstrom": 1.745, "share_of_its_oxygens_on_Si": 0.75, "share_of_its_oxygens_on_Hf": 0.38}, "Dy": {"effective_coordination_number": 5.32, "oxygen_bond_angstrom": 2.284, "share_of_its_oxygens_on_Si": 0.37, "share_of_its_oxygens_on_Hf": 0.7}}, "Si_O_Si_bridges": 41, "oxygens_on_one_Si": 14, "O_O_bonds": 0}, "structure_from_the_learned_potentials": {"cell_angstrom": [10.5, 10.5, 29.0], "elements": "O O O Si O O Si Si O O O O O O Si O O Si Si O O O Si O O Si Si Si Si O O O Si Si O O O O O O O O O Si O Si O O O O O O Si Si Si O Si O Si O Si O O Si O Si Si O O O O O O O Hf O O O Hf O O O Hf O O O O Hf Hf Hf O Hf Hf Hf O Hf Hf O Hf O Hf Hf O O O Hf Hf O O O O O Hf O O O Hf O O O Hf Hf O Hf O Hf Hf O O O O O O O O O Hf O O O O O O O Dy Dy Dy O Dy O O O O O O O O Al O O O Al Dy Dy", "tags": "00101011101100111000011000001111010101111000110011001100011111110000110021212221121112122211212111211121221221111212221222212111111222112222121211111111111111111111", "positions_angstrom": [[1.993, 1.491, 8.87], [4.124, 2.274, 7.474], [7.369, 1.911, 14.925], [9.264, 4.665, 5.949], [7.983, 1.067, 10.116], [5.684, 2.677, 5.442], [4.639, 9.86, 9.554], [2.749, 2.921, 11.39], [8.885, 3.623, 9.784], [8.797, 4.752, 7.504], [7.363, 8.022, 12.134], [0.995, 5.722, 9.643], [2.145, 7.383, 7.934], [10.11, 0.345, 8.626], [6.416, 4.897, 10.572], [9.885, 8.23, 12.746], [3.328, 3.312, 9.888], [0.971, 0.713, 7.863], [4.201, 2.12, 5.868], [4.209, 0.537, 5.506], [8.827, 8.846, 5.959], [1.897, 1.596, 11.655], [8.664, 10.411, 9.242], [0.707, 1.694, 6.58], [6.186, 9.282, 5.938], [2.077, 8.446, 6.701], [9.853, 7.606, 6.269], [4.667, 9.713, 6.326], [5.309, 1.979, 11.334], [4.959, 7.825, 12.784], [10.253, 5.123, 11.775], [6.722, 4.868, 8.985], [0.854, 7.152, 8.898], [9.023, 4.12, 11.345], [7.365, 2.613, 7.573], [7.697, 5.052, 11.572], [4.688, 10.034, 7.915], [3.282, 9.105, 10.063], [2.185, 9.251, 12.396], [0.861, 8.314, 10.041], [3.961, 0.287, 13.831], [10.065, 7.369, 7.895], [2.804, 2.816, 5.295], [7.881, 3.848, 8.49], [4.814, 0.845, 10.257], [7.47, 3.238, 15.912], [1.689, 9.894, 7.306], [1.978, 3.761, 7.572], [1.009, 6.752, 14.251], [5.589, 6.254, 10.862], [3.549, 8.567, 6.026], [7.71, 10.076, 7.962], [2.146, 8.431, 11.024], [1.254, 5.54, 11.245], [2.926, 2.761, 8.44], [8.186, 3.61, 5.276], [1.425, 3.113, 6.186], [5.758, 8.866, 10.239], [8.718, 8.994, 11.933], [9.779, 3.141, 18.282], [5.856, 7.773, 11.447], [8.981, 2.784, 12.267], [6.361, 1.297, 12.376], [10.136, 7.69, 14.288], [9.304, 6.249, 5.532], [7.235, 2.443, 5.95], [7.643, 9.903, 6.352], [7.726, 0.898, 5.66], [2.153, 4.346, 11.822], [2.172, 6.869, 11.645], [0.268, 4.088, 5.616], [0.856, 7.983, 5.717], [8.19, 4.892, 23.671], [9.085, 6.436, 17.894], [1.646, 3.139, 23.295], [6.814, 1.576, 19.686], [8.188, 1.393, 23.667], [0.175, 10.141, 21.91], [9.561, 8.39, 22.197], [3.666, 0.039, 17.858], [1.094, 1.326, 16.615], [0.173, 3.142, 21.908], [5.927, 0.54, 14.441], [6.571, 4.572, 15.705], [0.723, 3.395, 14.133], [2.898, 10.147, 21.712], [3.684, 8.424, 19.892], [1.647, 10.14, 23.298], [1.647, 6.639, 23.291], [6.898, 6.64, 23.299], [4.2, 1.341, 20.044], [3.111, 3.182, 19.623], [4.313, 8.392, 22.194], [7.906, 10.286, 19.516], [2.941, 8.392, 23.664], [2.745, 10.276, 19.611], [7.86, 6.526, 19.465], [6.27, 9.959, 18.35], [6.894, 3.14, 23.296], [8.78, 8.414, 19.835], [8.105, 3.141, 19.497], [0.094, 5.109, 18.384], [0.498, 1.391, 23.724], [7.085, 2.692, 17.443], [2.941, 4.89, 23.662], [9.561, 1.39, 22.196], [0.138, 1.246, 18.383], [5.75, 8.394, 23.724], [5.423, 3.139, 21.906], [4.863, 7.027, 15.466], [9.1, 10.436, 17.904], [3.762, 6.49, 17.866], [2.867, 0.446, 15.82], [2.9, 6.642, 21.708], [5.973, 3.338, 10.764], [5.425, 6.642, 21.909], [4.308, 1.39, 22.196], [0.5, 4.893, 23.721], [9.296, 4.941, 20.095], [8.149, 10.141, 21.713], [6.896, 10.14, 23.296], [9.559, 4.891, 22.196], [8.191, 8.39, 23.669], [10.446, 4.945, 14.924], [0.5, 8.388, 23.722], [2.802, 6.502, 19.546], [5.409, 1.345, 18.161], [9.053, 3.599, 15.657], [1.711, 1.674, 19.554], [1.028, 9.829, 18.773], [6.871, 4.703, 19.3], [8.148, 6.64, 21.713], [0.175, 6.64, 21.902], [5.749, 4.89, 23.721], [4.286, 3.107, 18.011], [0.86, 5.09, 16.584], [4.312, 4.89, 22.192], [5.747, 1.39, 23.722], [2.894, 3.136, 21.709], [2.94, 1.392, 23.672], [6.401, 7.065, 18.227], [8.145, 3.144, 21.712], [1.727, 4.601, 19.418], [5.427, 10.142, 21.903], [3.168, 7.679, 14.178], [4.807, 8.388, 17.373], [10.204, 1.705, 14.733], [1.486, 0.593, 14.272], [10.179, 8.424, 17.713], [10.153, 8.733, 15.495], [4.103, 2.575, 12.237], [1.004, 6.982, 18.828], [2.961, 9.013, 15.848], [4.142, 4.926, 20.118], [8.647, 10.45, 12.663], [4.912, 1.128, 16.059], [8.971, 6.527, 14.545], [2.455, 0.435, 12.859], [8.855, 9.17, 10.321], [9.328, 1.321, 20.097], [6.543, 9.291, 14.964], [8.076, 1.358, 11.813], [6.694, 7.21, 14.437], [5.451, 5.059, 17.612]]}, "structure_after_r2SCAN": {"cell_angstrom": [10.5, 10.5, 29.0], "elements": "O O O Si O O Si Si O O O O O O Si O O Si Si O O O Si O O Si Si Si Si O O O Si Si O O O O O O O O O Si O Si O O O O O O Si Si Si O Si O Si O Si O O Si O Si Si O O O O O O O Hf O O O Hf O O O Hf O O O O Hf Hf Hf O Hf Hf Hf O Hf Hf O Hf O Hf Hf O O O Hf Hf O O O O O Hf O O O Hf O O O Hf Hf O Hf O Hf Hf O O O O O O O O O Hf O O O O O O O Dy Dy Dy O Dy O O O O O O O O Al O O O Al Dy Dy", "tags": "00101011101100111000011000001111010101111000110011001100011111110000110021212221121112122211212111211121221221111212221222212111111222112222121211111111111111111111", "positions_angstrom": [[1.993, 1.491, 8.87], [4.124, 2.274, 7.474], [6.828, 2.293, 14.746], [9.264, 4.665, 5.949], [7.951, 1.131, 10.061], [5.684, 2.677, 5.442], [4.564, 9.9, 9.545], [2.696, 3.081, 11.35], [8.884, 3.642, 9.782], [8.797, 4.752, 7.504], [7.22, 8.124, 12.171], [0.985, 5.746, 9.666], [2.145, 7.383, 7.934], [10.11, 0.345, 8.626], [6.375, 4.943, 10.539], [9.78, 8.313, 12.656], [3.292, 3.419, 9.848], [0.971, 0.713, 7.863], [4.201, 2.12, 5.868], [4.209, 0.537, 5.506], [8.827, 8.846, 5.959], [1.747, 1.818, 11.528], [8.645, 10.451, 9.23], [0.707, 1.694, 6.58], [6.186, 9.282, 5.938], [2.077, 8.446, 6.701], [9.853, 7.606, 6.269], [4.667, 9.713, 6.326], [5.192, 2.045, 11.26], [4.791, 7.875, 12.752], [10.189, 5.158, 11.768], [6.725, 4.89, 8.96], [0.854, 7.152, 8.898], [8.965, 4.148, 11.34], [7.365, 2.613, 7.573], [7.65, 5.087, 11.539], [4.688, 10.034, 7.915], [3.198, 9.151, 10.033], [1.991, 9.409, 12.303], [0.786, 8.356, 9.982], [3.601, 0.58, 13.683], [10.065, 7.369, 7.895], [2.804, 2.816, 5.295], [7.881, 3.848, 8.49], [4.688, 0.917, 10.184], [7.031, 3.644, 15.677], [1.689, 9.894, 7.306], [1.978, 3.761, 7.572], [0.763, 6.95, 14.28], [5.55, 6.301, 10.838], [3.549, 8.567, 6.026], [7.71, 10.076, 7.962], [2.036, 8.524, 10.986], [1.184, 5.629, 11.278], [2.926, 2.761, 8.44], [8.186, 3.61, 5.276], [1.425, 3.113, 6.186], [5.669, 8.923, 10.254], [8.578, 9.067, 11.91], [9.192, 3.692, 18.083], [5.744, 7.82, 11.457], [8.84, 2.806, 12.263], [6.198, 1.292, 12.289], [9.886, 7.871, 14.24], [9.304, 6.249, 5.532], [7.235, 2.443, 5.95], [7.643, 9.903, 6.352], [7.726, 0.898, 5.66], [2.159, 4.502, 11.842], [2.039, 6.997, 11.687], [0.268, 4.088, 5.616], [0.856, 7.983, 5.717], [7.554, 5.472, 23.44], [8.574, 6.96, 17.675], [1.01, 3.719, 23.064], [6.222, 2.14, 19.473], [7.552, 1.972, 23.436], [-0.462, 10.72, 21.679], [8.925, 8.969, 21.965], [3.088, 0.525, 17.643], [0.55, 1.634, 16.373], [-0.464, 3.721, 21.677], [5.488, 0.808, 14.391], [6.258, 5.063, 15.413], [0.455, 3.602, 14.047], [2.261, 10.727, 21.481], [3.11, 9.01, 19.721], [1.01, 10.72, 23.066], [1.011, 7.218, 23.06], [6.261, 7.219, 23.068], [3.595, 1.928, 19.808], [2.53, 3.78, 19.387], [3.676, 8.972, 21.962], [7.337, 10.851, 19.293], [2.305, 8.972, 23.432], [2.147, 10.844, 19.394], [7.303, 7.055, 19.218], [5.69, 10.516, 18.182], [6.257, 3.719, 23.065], [8.198, 8.968, 19.602], [7.508, 3.699, 19.262], [-0.435, 5.648, 18.238], [-0.138, 1.971, 23.492], [6.536, 3.197, 17.201], [2.305, 5.469, 23.43], [8.924, 1.97, 21.965], [-0.449, 1.804, 18.128], [5.113, 8.974, 23.493], [4.786, 3.719, 21.674], [4.464, 7.133, 15.407], [8.508, 10.989, 17.654], [3.275, 7.087, 17.688], [2.392, 0.789, 15.63], [2.263, 7.221, 21.476], [5.938, 3.37, 10.711], [4.789, 7.222, 21.678], [3.672, 1.969, 21.965], [-0.136, 5.473, 23.49], [8.694, 5.499, 19.871], [7.512, 10.72, 21.481], [6.26, 10.72, 23.064], [8.922, 5.47, 21.965], [7.555, 8.97, 23.438], [10.155, 5.133, 14.844], [-0.136, 8.967, 23.491], [2.265, 7.097, 19.327], [4.822, 1.906, 17.972], [8.643, 3.855, 15.407], [1.144, 2.274, 19.229], [0.4, 10.388, 18.661], [6.294, 5.259, 19.001], [7.511, 7.22, 21.482], [-0.461, 7.219, 21.671], [5.112, 5.47, 23.489], [3.716, 3.669, 17.763], [0.466, 5.23, 16.549], [3.676, 5.47, 21.96], [5.11, 1.969, 23.491], [2.258, 3.716, 21.477], [2.303, 1.972, 23.44], [5.946, 7.589, 17.884], [7.508, 3.724, 21.48], [1.133, 5.218, 19.372], [4.791, 10.721, 21.672], [2.886, 7.839, 14.111], [4.402, 8.935, 17.127], [9.796, 1.938, 14.475], [1.056, 0.779, 14.048], [9.61, 8.968, 17.555], [9.791, 9.013, 15.346], [4.04, 2.708, 12.177], [0.499, 7.534, 18.508], [2.654, 9.362, 15.617], [3.576, 5.5, 19.882], [8.506, 10.527, 12.635], [4.403, 1.547, 15.881], [8.708, 6.736, 14.473], [2.121, 0.604, 12.719], [8.76, 9.213, 10.305], [8.741, 1.876, 19.857], [5.937, 9.533, 15.078], [7.907, 1.396, 11.757], [6.386, 7.373, 14.525], [4.879, 5.615, 17.278]]}, "notes_on_the_results": {"known_limit": "Where our DFT code holds a lanthanide's 4f shell in the core, it uses pslibrary's PAW files with an added f projector. That projector was set by agreement with VASP, so a repeat in VASP isn't wholly independent. "}, "run_times": ["melt and quench of 2 cells with the learned potential PET-MAD, 64 runs (164 atoms): 2,226 to 5,604 s each on 4 vCPUs (AMD EPYC, Intel Xeon).", "r²SCAN relaxation in our DFT code, 128 runs (164 atoms): 126 to 999 s each on 16 vCPUs (AMD EPYC, Intel Xeon).", "HSE06 single point in our DFT code, 4 runs (164 atoms): 630 to 1,630 s each on 16 vCPUs (AMD EPYC, Intel Xeon)."]}